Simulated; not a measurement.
{"material": "Zn0.67Mg0.33O with Al on 8.33% of the cation sites and compensating vacancies on 4.17% of the cation sites, stress-free", "series": ["Zn0.67Mg0.33O with 2n Al on cation sites and n cation vacancies, in a cell of 48 formula units, stress-free: the number n changes", "Zn0.67Mg0.33O with 4 X on cation sites and 2 cation vacancies, in a cell of 48 formula units, stress-free: the element X changes"], "method": "Plane-wave PAW DFT in our DFT code, with static nuclei, in a neutral periodic cell of 48 formula units, Zn26Mg16Al4O48. Structures were searched with the learned potential PET-MAD, which also proposed the steps, and relaxed on r²SCAN+rVV10's forces at the k-point (¼, ¼, ¼). Values in r²SCAN, PBEsol and LDA are each relaxed again in that functional, on its own lattice, and HSE06's are single points on the r²SCAN+rVV10 structures. Energies, gaps and charges are taken on four k-points that include Γ, after a search for lower electronic states, which also tries spin in the main method, and in the others if the gap is narrow. A gap is between the last filled and the first empty level there, a defect's included. The smooth cutoff is centred at 570 eV, or 510 eV in HSE06. The cell's size and c/a are free, and it keeps its hexagonal shape. The cations are in one fixed quasi-random arrangement. Coordinations are Hoppe's effective ones, with their weighted bond lengths. The dopants' and vacancies' sites aren't searched again in the reversed state, so it can differ in energy. Uniform reversal is a climbing elastic band on which the columns of atoms along c are held in step. The atoms are otherwise free. A barrier is its top over the starting state. That top wasn't tested for a second unstable direction, so a lower way may lie beside it. The polarisation is half the charge that a reversal moves along c, by Berry phases. Those phases, and the images' and the reversed state's energies, are at (¼, ¼, ¼). The steepest slope is the field along c at which the band's own path would run downhill throughout. Nothing is relaxed in a field, so it only estimates the intrinsic coercive field. Real films switch by nuclei and moving walls, at lower fields. The free path holds no atoms, and its barrier depends on the cell's size. It was searched with PET-MAD, on which its way between the saddles rests. The other methods have only the saddle that is highest in the main one.", "known_errors": ["The checks against measurements give mean differences, for r²SCAN+rVV10 unless another method is named. Our marks were set beforehand. A value's is in brackets, and changes between compositions or stresses have to be within 50% of their size, with 80% going the right way.", "The polarisation, against the remanent one of AlScN, AlBN, AlYN, AlGdN, GaScN and ZnMgO films: 7% off on 15 values (mark 10%); the changes are 37% off; 6 of 6 go the right way. This met our marks.", "The steepest slope of a uniform reversal's energy against its polarisation, in stress-free cells, against alloy films' coercive fields: 4.0 times as large on 9 values (mark 50%). This missed our marks. In clamped AlScN it's 6 times. Films switch by nuclei and moving walls.", "That slope's relative changes, against those of coercive fields: the changes are 39% off; 12 of 14 go the right way. This met our marks.", "Barriers have no measured values. Other dopants weren't checked, nor the effects of vacancies.", "VASP's r²SCAN+rVV10 differs by 1% on 6 barriers (of 228 meV per formula unit on average).", "In undoped crystals, on 24 barriers (of 409 meV per formula unit on average), the differences from the RPA are 3% for r²SCAN+rVV10, 4% for r²SCAN, 8% for PBEsol, 4% for LDA and 2% for HSE06.", "The free path is searched twice, the second time harder, and the lower sound one is kept. ", "Our DFT code warns that the Berry phases' mesh is coarse, but 2×2×4 k-points changed 7 polarisations by 0.2% at most.", "Another quasi-random arrangement of the dopants changed 12 uniform barriers by 4% on average, and 19 meV per formula unit at most."], "starting_state": {"r²SCAN+rVV10": {"a_A": 3.23, "c_A": 5.079, "c_over_a": 1.572, "mean_u": 0.3944, "least_and_most_buckling_of_a_column_A": [-0.11, 0.69], "volume_per_cation_site_A3": 22.94, "by_element": {"Zn": {"coordination": 3.9, "bond_A": 1.966, "bader_charge_e": 1.28}, "Mg": {"coordination": 3.9, "bond_A": 1.961, "bader_charge_e": 1.74}, "Al": {"coordination": 4.0, "bond_A": 1.788, "bader_charge_e": 2.57}, "O": {"coordination": 3.7, "bond_A": 1.94, "bader_charge_e": -1.49}}}, "gap_eV": {"r²SCAN+rVV10": 1.69, "HSE06": 2.88}}, "uniform_reversal": {"by the layered hexagonal structure": {"motion": "Each buckled layer flattens, and buckles the other way.", "barrier_meV_per_formula_unit": {"r²SCAN+rVV10": 32.2, "r²SCAN": 37.0, "PBEsol": 32.4, "LDA": 30.1, "HSE06": 40.5}, "polarisation_uC_per_cm2": {"r²SCAN+rVV10": 75.1, "r²SCAN": 75.4, "PBEsol": 75.3, "LDA": 76.8}, "steepest_slope_as_a_field_there_and_back_MV_per_cm": {"r²SCAN+rVV10": [6.4, 6.0], "r²SCAN": [8.1, 7.6], "PBEsol": [6.9, 7.4], "LDA": [6.2, 6.7]}, "reversed_state's_energy_meV_per_formula_unit": {"r²SCAN+rVV10": 18.9, "r²SCAN": 17.6, "PBEsol": 14.6, "LDA": 16.1}, "r²SCAN+rVV10": {"anions'_mean_travel_against_the_cations_A": 1.076, "effective_charge_of_an_anion_over_that_travel_e": -2.0, "images": {"charge_switched_uC_per_cm2": [0.0, 5.7, 13.3, 23.5, 37.8, 56.3, 83.0, 105.7, 126.5, 134.9, 142.8, 147.7, 150.2], "energy_meV_per_formula_unit": [0.0, 3.1, 10.0, 15.3, 16.6, 12.8, 11.7, 24.7, 32.3, 30.2, 25.3, 22.6, 18.9], "largest_force_left_eV_per_A": 0.03}}, "top": {"r²SCAN+rVV10": {"a_A": 3.311, "c_A": 4.737, "c_over_a": 1.431, "mean_u": 0.5676, "least_and_most_buckling_of_a_column_A": [-0.57, 0.06], "volume_per_cation_site_A3": 22.48, "by_element": {"Zn": {"coordination": 3.9, "bond_A": 1.972, "bader_charge_e": 1.28}, "Mg": {"coordination": 4.0, "bond_A": 1.976, "bader_charge_e": 1.74}, "Al": {"coordination": 4.0, "bond_A": 1.81, "bader_charge_e": 2.57}, "O": {"coordination": 3.8, "bond_A": 1.951, "bader_charge_e": -1.49}}}, "gap_eV": {"r²SCAN+rVV10": 1.96, "HSE06": 3.16}}}}, "lowest_free_path_found": {"search": "PET-MAD relaxed 10 paths, towards 1 reversed state. The one that was kept, by its r²SCAN+rVV10 top, began as the route by the layered hexagonal structure, taken as a moving front. It has 3 high summits in PET-MAD, of which r²SCAN+rVV10 refined 1.", "barrier_meV_per_formula_unit": {"r²SCAN+rVV10": 21.1, "r²SCAN": 20.3, "PBEsol": 17.1, "LDA": 18.3, "HSE06": 18.7}, "PET-MAD": {"deepest_well_on_the_way_under_both_polar_states_meV_per_formula_unit": 4}, "r²SCAN+rVV10": {"barrier_eV_per_cell": 1.01, "barrier_over_the_lowest_uniform_one": 0.66, "columns_at_the_top": {"under a fifth of the way": 0, "on their way": 1, "over four fifths of the way": 23}}, "top": {"r²SCAN+rVV10": {"a_A": 3.235, "c_A": 5.082, "c_over_a": 1.571, "mean_u": 0.6017, "least_and_most_buckling_of_a_column_A": [-0.7, -0.01], "volume_per_cation_site_A3": 23.03, "by_element": {"Zn": {"coordination": 3.9, "bond_A": 1.967, "bader_charge_e": 1.28}, "Mg": {"coordination": 3.9, "bond_A": 1.961, "bader_charge_e": 1.74}, "Al": {"coordination": 4.0, "bond_A": 1.798, "bader_charge_e": 2.56}, "O": {"coordination": 3.7, "bond_A": 1.941, "bader_charge_e": -1.49}}}, "gap_eV": {"r²SCAN+rVV10": 1.79, "HSE06": 3.02}}}, "changes": {"from": "ZnO with Mg on 33.3% of the cation sites, stress-free", "the barrier to uniform reversal by the layered hexagonal structure, in meV per formula unit": {"r²SCAN+rVV10": -19.0, "r²SCAN": -22.8, "PBEsol": -26.9, "LDA": -26.3, "HSE06": -29.5, "methods_agree_on_the_sign": "yes"}, "the barrier on the lowest free path found, in meV per formula unit": {"r²SCAN+rVV10": -30.0, "r²SCAN": -39.5, "PBEsol": -42.2, "LDA": -38.0, "HSE06": -51.3, "methods_agree_on_the_sign": "yes"}, "the polarisation that reverses by the layered hexagonal structure, in μC/cm²": {"r²SCAN+rVV10": -7.4, "r²SCAN": -6.8, "PBEsol": -7.3, "LDA": -8.1, "methods_agree_on_the_sign": "yes"}}, "r²SCAN+rVV10_structure_at_the_top_by_the_layered_hexagonal_structure": {"cell_A": [[9.932, 0.0, 0.0], [0.0, 11.468, 0.0], [0.0, 0.0, 9.475]], "fractional_positions": {"Zn": "0.9995 0.9999 0.9529; 0.1657 0.2561 0.9583; 0.9986 0.1668 0.2027; 0.0000 0.0018 0.4559; 0.1676 0.2462 0.4551; 0.9960 0.1722 0.7086; 0.1657 0.9154 0.2031; 0.9972 0.6555 0.6696; 0.1651 0.9157 0.6991; 0.3300 0.1682 0.1946; 0.5020 0.4224 0.2512; 0.4984 0.2502 0.4551; 0.3328 0.4939 0.9487; 0.5102 0.7451 0.9505; 0.4996 0.9144 0.1996; 0.4937 0.7518 0.4524; 0.5050 0.9125 0.7047; 0.8303 0.2579 0.9606; 0.6691 0.1685 0.2076; 0.6668 0.9989 0.4503; 0.8328 0.2563 0.4547; 0.6681 0.1691 0.7039; 0.8368 0.9137 0.1992; 0.8344 0.7521 0.4517; 0.6730 0.6531 0.6699; 0.8334 0.9107 0.7051", "Mg": "0.1619 0.4207 0.2311; 0.0006 0.5003 0.9755; 0.1587 0.7501 0.9472; 0.1696 0.7518 0.4532; 0.3336 0.9970 0.9523; 0.5038 0.2568 0.9601; 0.3347 0.0033 0.4537; 0.3348 0.1704 0.7138; 0.5141 0.4176 0.6975; 0.3325 0.6635 0.1891; 0.3327 0.5037 0.4630; 0.3321 0.6666 0.7143; 0.6695 0.0010 0.9575; 0.8329 0.4233 0.2187; 0.8337 0.7437 0.9523; 0.6652 0.6634 0.2297", "Al": "0.1581 0.4165 0.6830; 0.0011 0.6650 0.2156; 0.8360 0.4207 0.6830; 0.6684 0.5010 0.9871", "O": "0.0000 0.0000 0.2407; 0.1654 0.2496 0.2435; 0.9983 0.1670 0.4978; 0.1695 0.4126 0.4967; 0.9995 0.0033 0.7400; 0.1644 0.2678 0.7412; 0.9985 0.1693 0.9866; 0.1697 0.4184 0.0063; 0.9994 0.5125 0.2157; 0.1596 0.7425 0.2359; 0.0017 0.6732 0.4622; 0.1688 0.9182 0.4856; 0.0004 0.4844 0.7463; 0.1569 0.7456 0.7365; 0.0007 0.6690 0.0125; 0.1665 0.9152 0.9909; 0.3332 0.0013 0.2387; 0.4973 0.2509 0.2343; 0.3334 0.1657 0.5041; 0.4922 0.4135 0.4942; 0.3336 0.9980 0.7411; 0.5038 0.2526 0.7510; 0.3335 0.1674 0.9787; 0.5106 0.4277 0.9707; 0.3310 0.5042 0.2545; 0.4935 0.7492 0.2358; 0.3313 0.6697 0.5033; 0.4995 0.9189 0.4917; 0.3121 0.4918 0.7319; 0.5101 0.7407 0.7388; 0.3309 0.6660 0.9753; 0.5018 0.9137 0.9861; 0.6688 0.9978 0.2332; 0.8356 0.2531 0.2428; 0.6664 0.1647 0.4904; 0.8249 0.4135 0.5087; 0.6705 0.0014 0.7470; 0.8336 0.2700 0.7474; 0.6683 0.1682 0.9938; 0.8261 0.4231 0.0136; 0.6600 0.4980 0.1941; 0.8454 0.7438 0.2300; 0.6651 0.6750 0.4678; 0.8335 0.9184 0.4918; 0.6936 0.4958 0.7677; 0.8368 0.7396 0.7400; 0.6707 0.6575 0.0047; 0.8343 0.9119 0.9862"}}, "run_times": ["one route's r²SCAN+rVV10 relaxations and elastic bands in our DFT code, with starts and steps from PET-MAD (94 atoms): 682 s on 8 vCPUs (AMD EPYC 9755).", "a search for paths with PET-MAD, and its r²SCAN+rVV10 saddles in our DFT code, 2 runs (94 atoms): 3,031 to 3,518 s each on 16 vCPUs (Intel Xeon 6975P-C, Intel Xeon Platinum 8259CL).", "r²SCAN+rVV10 single points in our DFT code, with a search for lower electronic states and Bader charges (94 atoms): 806 s on 8 vCPUs (AMD EPYC 9755).", "the phases, bands and saddle relaxed again in r²SCAN, in our DFT code, with steps from PET-MAD (94 atoms): 574 s on 8 vCPUs (AMD EPYC 9755).", "r²SCAN single points in our DFT code, with a search for lower electronic states (94 atoms): 143 s on 8 vCPUs (AMD EPYC 9755).", "the phases, bands and saddle relaxed again in PBEsol, in our DFT code, with steps from PET-MAD (94 atoms): 372 s on 8 vCPUs (AMD EPYC 9755).", "PBEsol single points in our DFT code, with a search for lower electronic states (94 atoms): 146 s on 8 vCPUs (AMD EPYC 9755).", "the phases, bands and saddle relaxed again in LDA, in our DFT code, with steps from PET-MAD (94 atoms): 434 s on 8 vCPUs (AMD EPYC 9755).", "LDA single points in our DFT code, with a search for lower electronic states (94 atoms): 115 s on 8 vCPUs (AMD EPYC 9755).", "HSE06 single points in our DFT code, with a search for lower electronic states, 2 runs (94 atoms): 12 to 40 s each on one H100.", "r²SCAN+rVV10 single points in our DFT code, with a search for lower electronic states and Berry phases (94 atoms): 270 s on 8 vCPUs (AMD EPYC 9755).", "r²SCAN single points in our DFT code, with a search for lower electronic states and Berry phases (94 atoms): 194 s on 8 vCPUs (AMD EPYC 9755).", "PBEsol single points in our DFT code, with a search for lower electronic states and Berry phases (94 atoms): 185 s on 8 vCPUs (AMD EPYC 9755).", "LDA single points in our DFT code, with a search for lower electronic states and Berry phases (94 atoms): 144 s on 8 vCPUs (AMD EPYC 9755)."]}